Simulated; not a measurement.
{"subject": "Segregation of Al in place of Si to the (101) twin boundary of NiSi (MnP type)", "series": ["Guests in place of Si at the (101) twin boundary of NiSi (MnP type), in which the guest changes", "Al in place of Si at the grain boundaries of NiSi (MnP type), in which the boundary changes"], "method": "Plane-wave PAW r²SCAN, at a cutoff of 480 eV, with no spin–orbit coupling, zero-point energy or entropy. The periodic cell has 224 sites and one guest for every 1.01 nm² of the boundary, 10.1 Å from its images. Its size is fixed, and its second boundary, whose atoms are held, is 13.3 Å away. The learned potential PET-MAD proposed forms at the boundary from 50 starts. r²SCAN relaxed 8 of those forms, mostly the likeliest to be lowest. The perfect crystal, in a cell of 96 sites, was searched likewise. Throughout, the perfect crystal included, the guest replaces one Si atom. It may prefer another sort of site, which isn't compared here. The boundary has more symmetry than the whole cell, so some of the forms that were relaxed may be near copies. Only the lowest of any that match is listed. A guest beside a vacancy wasn't tried, and a large one may lie lower there. Relaxations ran to 0.015 eV/Å, looser than the program's default, on 4 k-points with a Gaussian smearing of 0.25 eV. Each energy is a single point on 21 k-points, at a smearing of 0.15 eV, with a search for lower electronic states, extrapolated to no smearing. In those the program solves a few k-points and interpolates to the rest, which isn't its default, and the search's trials take a coarser mesh. The other cells' meshes are about as dense. The other methods are such single points on r²SCAN's lowest structures, scaled to their own volume of NiSi: PBEsol (360 eV, lengths × 0.9978) and RPBE (360 eV, lengths × 1.0162). Neighbours are an element's atoms up to 1.25 times as far as its nearest. A segregation energy is a form's energy less that of the guest's lowest form in the perfect crystal, so a negative one means that the boundary binds it. Whether the guest would dissolve or precipitate isn't tested.", "known_errors": "In our tests on 6 cases in conducting compounds, twice the area moved the lowest segregation energy by 0.03 eV on average (3% of the mean size, and at most 0.05 eV), and the change in the work of separation by 0.02 eV on average (2% of the mean size, and at most 0.03 eV). Harder searches on other potentials found a form over 0.05 eV lower, in the bulk or at the boundary, in 1 of 20 random cases, and on the faces in 1 of 20. The wider cells were of NiAl, RuAl and TiN, the searches were in those, ZrN and TaN, and neither had a silicide or an antisite.", "lab_check": "Too few measurements could be compared to pass or fail our segregation energies in conducting compounds. Against the only one, a loosely measured free energy in NiAl, r²SCAN bound the guest too strongly, by 438% of the measured size.", "clean_boundary": {"method": "r²SCAN", "crystal": "MnP type", "disorientation_deg": 85.01, "energy_J_m2": 0.573, "excess_volume_A": 0.15, "work_of_separation_J_m2": 3.5, "roomiest_hole_radius_A": 2.06, "roomiest_hole_radius_in_the_bulk_A": 1.93, "repeat_in_coincidence_cells": 2, "found_by": "A search of 978 trials on interatomic potentials, ranked by the learned PET-MAD, varied the grains' slide, the boundary's number of atoms and its repeat, at the crystal's composition. r²SCAN relaxed the lowest candidates, and this is the lowest of those that ended soundly, or the simplest that ties with it."}, "in_the_perfect_crystal": [{"form": "in place of Si", "r²SCAN": {"site_without_the_guest": {"neighbours": "6 Ni at a mean 2.34 Å and 4 Si at a mean 2.91 Å", "Voronoi_volume_A3": 12.3}, "guest_to_neighbours_A": {"Ni": [2.36, 2.37, 2.37, 2.44, 2.44, 2.47], "Si": [2.67, 2.68, 3.06, 3.07, 3.24, 3.24]}, "guest_Voronoi_volume_A3": 13.1, "largest_move_of_the_host_A": 0.12, "guest_Bader_charge_e": 1.99}}], "at_the_boundary": [{"form": "in place of Si, 0.2 Å from the plane (the roomiest site)", "r²SCAN": {"site_without_the_guest": {"neighbours": "5 Ni at a mean 2.33 Å and 5 Si at a mean 2.96 Å", "Voronoi_volume_A3": 13.5}, "guest_to_neighbours_A": {"Ni": [2.39, 2.39, 2.42, 2.45, 2.45, 2.95], "Si": [2.71, 2.71, 3.03, 3.03, 3.08]}, "guest_Voronoi_volume_A3": 14.3, "largest_move_of_the_host_A": 0.13, "guest_Bader_charge_e": 1.94, "segregation_energy_eV": -0.14}}, {"form": "in place of Si, 3.2 Å from the plane", "r²SCAN": {"site_without_the_guest": {"neighbours": "6 Ni at a mean 2.37 Å and 4 Si at a mean 2.83 Å", "Voronoi_volume_A3": 12.6}, "guest_to_neighbours_A": {"Ni": [2.41, 2.43, 2.43, 2.45, 2.45, 2.49], "Si": [2.66, 2.66, 2.8, 3.05, 3.26, 3.26]}, "guest_Voronoi_volume_A3": 13.3, "largest_move_of_the_host_A": 0.12, "guest_Bader_charge_e": 1.97, "segregation_energy_eV": -0.12}}, {"form": "in place of Si, 1.8 Å from the plane", "r²SCAN": {"site_without_the_guest": {"neighbours": "5 Ni at a mean 2.34 Å and 5 Si at a mean 2.83 Å", "Voronoi_volume_A3": 13.4}, "guest_to_neighbours_A": {"Ni": [2.37, 2.38, 2.41, 2.42, 2.49], "Si": [2.66, 2.68, 2.7, 2.86, 3.1, 3.32]}, "guest_Voronoi_volume_A3": 13.9, "largest_move_of_the_host_A": 0.13, "guest_Bader_charge_e": 2.04, "segregation_energy_eV": -0.02}}, {"form": "in place of Si, 1.8 Å from the plane", "r²SCAN": {"site_without_the_guest": {"neighbours": "5 Ni at a mean 2.34 Å and 5 Si at a mean 2.83 Å", "Voronoi_volume_A3": 13.4}, "guest_to_neighbours_A": {"Ni": [2.37, 2.38, 2.41, 2.42, 2.49], "Si": [2.65, 2.68, 2.7, 2.86, 3.1]}, "guest_Voronoi_volume_A3": 13.9, "largest_move_of_the_host_A": 0.13, "guest_Bader_charge_e": 2.04, "segregation_energy_eV": -0.02}}, {"form": "in place of Si, 2.6 Å from the plane", "r²SCAN": {"site_without_the_guest": {"neighbours": "6 Ni at a mean 2.32 Å and 5 Si at a mean 2.94 Å", "Voronoi_volume_A3": 12.1}, "guest_to_neighbours_A": {"Ni": [2.36, 2.36, 2.36, 2.41, 2.42, 2.45], "Si": [2.67, 2.67, 3.03, 3.06, 3.11, 3.19, 3.23]}, "guest_Voronoi_volume_A3": 12.8, "largest_move_of_the_host_A": 0.13, "guest_Bader_charge_e": 2.03, "segregation_energy_eV": 0.18}}, {"form": "in place of Si, 0.3 Å from the plane", "r²SCAN": {"site_without_the_guest": {"neighbours": "7 Ni at a mean 2.35 Å and 9 Si at a mean 3.25 Å", "Voronoi_volume_A3": 12.1}, "guest_to_neighbours_A": {"Ni": [2.32, 2.38, 2.38, 2.5, 2.5, 2.59, 2.59], "Si": [2.86, 2.86, 2.87, 3.3, 3.3, 3.38, 3.38, 3.56, 3.56]}, "guest_Voronoi_volume_A3": 13.3, "largest_move_of_the_host_A": 0.24, "guest_Bader_charge_e": 1.94, "segregation_energy_eV": 0.23}}, {"form": "in place of Si, 3.3 Å from the plane (the tightest site)", "r²SCAN": {"site_without_the_guest": {"neighbours": "6 Ni at a mean 2.31 Å and 6 Si at a mean 3.03 Å", "Voronoi_volume_A3": 12.0}, "guest_to_neighbours_A": {"Ni": [2.32, 2.32, 2.32, 2.43, 2.43, 2.43], "Si": [2.66, 2.66, 3.05, 3.1, 3.31, 3.32]}, "guest_Voronoi_volume_A3": 12.7, "largest_move_of_the_host_A": 0.12, "guest_Bader_charge_e": 1.99, "segregation_energy_eV": 0.34}}], "lowest_form": {"segregation_energy_eV": {"r²SCAN": -0.14, "PBEsol": -0.14, "RPBE": -0.13}, "agreement": "The methods agree on the sign. In r²SCAN, PBEsol and RPBE the boundary binds the guest. They span 0.01 eV, or 7% of the largest."}, "cohesion": {"method": "The cell is parted at the weakest cut that was found for the clean boundary (others may be as weak) by 13 Å of vacuum, with a dipole correction, and relaxed. The change in the work of separation is the guest's energy on the faces less that in its lowest form at the boundary (Rice and Wang's measure), so a positive one strengthens it and a negative one embrittles it. This is ideal brittle parting, with no plasticity, and it matters only as far as the guest gathers there. r²SCAN relaxed 6 of the potential's forms on the faces.", "lab_check": "Too few measurements could be compared to pass or fail our changes to cohesion in conducting compounds. r²SCAN had the right sign for 0 of 2 guests that mechanical tests find to strengthen NiAl's boundaries, or for 2 of 2 with the guest left where the cut finds it. No other compound was checked.", "doubts": ["Some of these results are doubtful; see the notes after them."], "with_the_guest_in_its_lowest_form_on_or_just_under_either_face": {"form": "in place of Si, 2.3 Å beneath the outermost plane of a face that ends in Ni and Si", "r²SCAN": {"site_without_the_guest": {"neighbours": "5 Ni at a mean 2.29 Å and 4 Si at a mean 2.71 Å", "Voronoi_volume_A3": 12.4}, "guest_to_neighbours_A": {"Ni": [2.33, 2.34, 2.42, 2.45, 2.48], "Si": [2.54, 2.67, 2.69, 2.84, 3.05]}, "guest_Voronoi_volume_A3": 13.5, "largest_move_of_the_host_A": 0.57, "guest_Bader_charge_e": 2.08, "change_in_work_function_eV": -0.08}}, "with_the_guest_left_where_that_cut_finds_it": {"form": "in place of Si, 0.8 Å beneath the outermost plane of a face that ends in Ni and Si, though open to the vacuum", "r²SCAN": {"site_without_the_guest": {"neighbours": "5 Ni at a mean 2.37 Å and 4 Si at a mean 3.03 Å"}, "guest_to_neighbours_A": {"Ni": [2.36, 2.36, 2.43, 2.43, 2.76], "Si": [2.9, 2.9, 3.05, 3.5, 3.5, 3.51]}, "largest_move_of_the_host_A": 0.7, "guest_Bader_charge_e": 1.53, "change_in_work_function_eV": -0.19}}, "notes_on_the_results": {"doubts": ["So its faces are metastable, and the value of a guest that disturbs them is unsure by up to about 1.3 eV."]}}, "structure": {"about": "The lowest form at the boundary, relaxed in r²SCAN, in Å, from the guest outwards. The boundary is normal to z.", "cell": [[6.689, 7.559, 0.0], [-6.689, 7.559, 0.0], [0.0, 0.0, 26.658]], "atoms": "Al 0.00 0.00 0.00; Ni -2.06 -1.21 -0.04; Ni 2.06 -1.21 -0.04; Ni 0.00 1.19 2.10; Ni 1.65 1.07 -1.46; Ni -1.65 1.07 -1.46; Si 1.67 -0.40 2.10; Si -1.67 -0.40 2.10; Ni 0.00 -2.55 -1.48; Si -1.69 -1.10 -2.27; Si 1.69 -1.10 -2.27; Si 0.00 0.80 -2.98; Ni -1.94 2.56 0.63; Ni 1.94 2.56 0.63; Si -3.38 0.73 -0.01; Si 3.38 0.73 -0.01; Si 0.00 -3.67 0.50; Ni 1.56 -2.73 1.99; Ni -1.56 -2.73 1.99; Si 0.00 3.79 0.49; Si 1.67 3.36 -1.54; Si -1.67 3.36 -1.54; Ni 0.00 -1.40 -3.83; Si 0.00 0.10 4.12; Ni 3.37 1.15 2.20; Ni -3.37 1.15 2.20; Si -1.67 2.65 2.87; Si 1.68 2.65 2.87; Si 3.39 0.82 -2.93; Si -3.39 0.82 -2.93; Ni 3.36 -2.63 -1.63; Ni -3.37 -2.63 -1.63; Si -3.36 -3.08 0.58; Si 3.37 -3.08 0.58; Si 0.00 -2.98 3.59; Ni -1.68 2.32 -3.75; Ni 1.68 2.32 -3.75; Si 1.67 -4.17 -1.54; Si -1.67 -4.17 -1.54; Ni -1.68 -1.46 4.31; Ni 1.69 -1.46 4.31; Ni -4.77 -1.21 -0.06; Ni 4.77 -1.21 -0.06; Ni 0.00 2.35 4.44; Si 0.00 -3.65 -3.54; Ni 0.00 4.96 -1.49; Si 0.00 3.88 -3.55; Ni 3.35 -1.38 -3.86; Ni -3.35 -1.38 -3.86; Ni 0.00 0.82 -5.24; Si -3.34 0.10 4.17; Si 3.35 0.10 4.17; Ni -1.92 -4.97 0.63; Ni 1.92 -4.97 0.63; Ni -1.52 4.81 1.98; Ni 1.53 4.81 1.98; Ni -5.17 1.06 -1.42; Ni 5.17 1.06 -1.42; Si 5.03 -0.43 2.11; Si -5.03 -0.43 2.11; Si -5.02 -1.11 -2.30; Si 5.02 -1.11 -2.30; Si -3.36 -2.96 3.48; Si 3.36 -2.96 3.48; Si -1.67 -0.75 -5.39; Si 1.67 -0.76 -5.40; Si 0.00 4.55 3.61; Si 1.67 -4.89 2.87; Si -1.67 -4.89 2.87; Ni -1.67 0.75 5.75; Ni 1.67 0.75 5.75; Ni 3.35 2.39 4.43; Ni -3.35 2.39 4.43; Si -3.34 -3.67 -3.61; Si 3.34 -3.67 -3.61; Ni -1.66 -3.02 -5.17; Ni 1.66 -3.02 -5.18; Ni 3.35 0.82 -5.23; Ni -3.36 0.82 -5.23; Ni 0.00 -2.96 5.83; Ni -1.66 -5.22 -3.75; Ni 1.66 -5.22 -3.75; Si -1.67 2.33 -6.01; Si 1.67 2.32 -6.02; Ni 0.00 -6.37 2.08; Ni -5.01 -1.46 4.32; Ni 5.01 -1.46 4.32; Ni 0.00 -5.20 4.42; Si -1.68 3.02 5.97; Si 1.67 3.01 5.98; Si -1.67 -1.45 6.58; Si 1.68 -1.46 6.58; Ni -1.66 4.53 -5.18; Ni 1.66 4.53 -5.18; Ni 0.00 6.13 -3.85; Ni 3.34 -2.96 5.79; Ni -3.35 -2.96 5.79; Si 0.00 0.47 7.32; Si 0.00 -0.21 -7.35; Si 5.02 -0.76 -5.40; Si -5.02 -0.77 -5.41; Ni 0.00 4.60 5.84; Si 0.00 -6.78 -3.05; Si 0.00 -7.50 0.09; Si 0.00 -3.30 -6.75; Ni 5.02 0.75 5.74; Ni -5.02 0.75 5.75; Si -1.67 -4.54 5.97; Si 1.67 -4.55 5.98; Ni 0.00 2.05 -7.59; Ni -1.67 -1.79 -7.50; Ni 1.68 -1.79 -7.54; Si 0.00 4.25 -6.75; Si 3.34 0.48 7.32; Si -3.35 0.48 7.32; Si -3.35 -0.21 -7.35; Si 3.35 -0.21 -7.35; Si -1.67 -5.22 -6.02; Si 1.67 -5.23 -6.02; Si 3.34 -3.30 -6.74; Si -3.35 -3.30 -6.74; Ni 0.00 -1.73 8.16; Si 5.01 -1.45 6.58; Si -5.01 -1.45 6.59; Ni -1.67 1.98 8.07; Si 0.00 -7.46 4.12; Ni 1.68 1.98 8.11; Ni -3.34 2.05 -7.58; Ni 3.35 2.05 -7.58; Ni 0.00 -6.74 -5.27; Si 0.00 3.56 7.94; Si 0.00 -3.99 7.93; Ni -3.34 -1.73 8.16; Ni 3.35 -1.73 8.16; Ni 1.67 0.41 -8.90; Ni -1.67 0.45 -8.91; Ni 5.02 -1.80 -7.50; Ni -5.01 -1.80 -7.55; Si -3.34 3.57 7.92; Si 3.35 3.57 7.92; Ni 0.00 -5.51 -7.59; Ni 0.01 0.48 9.59; Ni 0.00 -3.30 -9.02; Si 1.67 2.70 -9.16; Si -1.67 2.70 -9.22; Si 1.67 -1.08 9.73; Ni -1.67 -5.58 8.07; Ni 0.00 4.26 -9.02; Ni 1.67 -5.57 8.11; Si -1.67 -1.08 9.79; Si -1.67 -1.76 -9.73; Ni 0.00 5.83 8.16; Si 1.67 -1.79 -9.85; Ni 3.34 0.48 9.59; Ni 3.34 -3.30 -9.02; Ni -3.35 0.48 9.59; Ni -3.35 -3.30 -9.02; Si 0.00 -7.09 7.32; Ni -1.67 -3.33 9.48; Ni 1.67 -3.37 9.48; Ni -5.02 0.41 -8.91; Ni 5.02 0.45 -8.91; Si 0.00 7.34 -7.37; Si 0.00 0.14 -10.46; Ni 1.67 4.19 9.48; Si 1.67 -4.86 -9.16; Ni -1.67 4.23 9.48; Si -1.67 -4.86 -9.22; Si -1.67 2.02 10.30; Si 1.67 1.98 10.42; Si 3.34 0.14 -10.46; Si -3.35 0.14 -10.46; Si -5.02 -1.08 9.73; Si 5.02 -1.08 9.79; Si 5.02 -1.76 -9.73; Si -5.02 -1.79 -9.85; Ni 1.67 1.65 -11.14; Ni -1.67 1.61 -11.27; Ni -0.13 -2.02 -11.34; Si 0.00 -3.64 11.03; Si 0.00 3.22 -11.22; Si 0.00 3.92 11.03; Si 0.00 -0.56 11.79; Si -1.67 -5.54 10.30; Ni 0.01 -7.08 9.59; Si 1.67 -5.57 10.42; Ni -3.22 -2.02 -11.34; Ni 1.67 -2.13 11.71; Si 0.00 -4.34 -11.22; Ni 3.47 -2.02 -11.34; Ni -0.13 1.75 11.91; Si 3.34 -3.64 11.03; Si -3.35 -3.64 11.03; Si -3.34 3.22 -11.22; Si 3.35 3.22 -11.22; Ni -1.67 -2.17 11.84; Si -3.34 -0.56 11.79; Si 3.35 -0.56 11.79; Ni -5.01 1.65 -11.14; Ni 5.02 1.61 -11.27; Ni -3.22 1.75 11.91; Ni 3.47 1.76 11.91; Ni -0.13 5.53 -11.34; Ni 0.27 0.22 -12.70; Si 0.00 -7.42 -10.46; Si 1.67 -1.70 -12.74; Si -1.67 -1.03 -12.84; Ni 1.67 5.43 11.71; Ni 3.08 0.22 -12.70; Ni -1.67 5.39 11.84; Ni -3.61 0.22 -12.70; Ni -0.13 -5.80 11.91; Si 1.67 2.08 13.31; Si -1.67 2.75 -13.25; Si 0.00 7.00 11.79; Ni 0.27 -3.56 13.27; Si -5.02 -1.70 -12.74; Si 5.02 -1.03 -12.84; Ni 0.27 4.00 13.27; Ni 3.08 -3.56 13.27; Si -1.67 -4.81 -13.25; Ni 3.08 4.00 13.27; Ni -6.42 0.22 -12.70; Si 1.67 -5.48 13.31"}, "run_times": ["relaxations with the learned potential PET-MAD, which propose the guest's sites, 3 runs (96 to 224 atoms): 51 to 471 s each on 16 vCPUs (AMD EPYC, Intel Xeon).", "r²SCAN relaxation, 2 runs (96 atoms): 98 to 109 s each on 8 vCPUs (AMD EPYC).", "r²SCAN single point, with a search for lower electronic states, in the DFT code, 2 runs (96 atoms): 336 to 432 s each on 8 vCPUs (AMD EPYC).", "PBEsol stresses of the perfect crystal, for its lattice, in the DFT code (8 atoms): 54 s on 16 vCPUs (AMD EPYC).", "PBEsol single point, with a search for lower electronic states, in the DFT code, 2 runs (96 atoms): 165 to 225 s each on 8 vCPUs (AMD EPYC).", "RPBE stresses of the perfect crystal, for its lattice, in the DFT code (8 atoms): 49 s on 16 vCPUs (AMD EPYC).", "RPBE single point, with a search for lower electronic states, in the DFT code, 2 runs (96 atoms): 156 to 285 s each on 8 vCPUs (AMD EPYC).", "r²SCAN relaxation (224 atoms): 14 s on one H200.", "r²SCAN relaxation, 10 runs (224 atoms): 180 to 1,058 s each on 16 vCPUs (AMD EPYC, Intel Xeon).", "r²SCAN single point, with a search for lower electronic states, in the DFT code, 2 runs (224 atoms): 51 to 81 s each on one H200.", "r²SCAN single point, with a search for lower electronic states, in the DFT code, 3 runs (224 atoms): 54 to 87 s each on one H100.", "r²SCAN single point, with a search for lower electronic states, in the DFT code, 6 runs (224 atoms): 534 to 1,773 s each on 32 vCPUs (AMD EPYC, Intel Xeon).", "PBEsol single point, with a search for lower electronic states, in the DFT code, 5 runs (224 atoms): 28 to 40 s each on one H100.", "RPBE single point, with a search for lower electronic states, in the DFT code, 3 runs (224 atoms): 28 to 44 s each on one H100.", "RPBE single point, with a search for lower electronic states, in the DFT code, 2 runs (224 atoms): 33 to 40 s each on one H200.", "r²SCAN relaxation, 12 runs (224 atoms): 18 to 29 s each on one H100."]}